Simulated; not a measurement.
{"formula": "HfZnPN", "space_group": "R-3m", "property": "Seebeck coefficient against doping and temperature", "of": {"carriers": "holes"}, "method": {"name": "Boltzmann equation at a constant relaxation time, on r²SCAN's bands with spin–orbit coupling", "program": "The DFT code and BoltzTraP2 26.3.1", "known_error": "In our tests on 18 doped crystals with gaps under 1 eV in r²SCAN, it missed 76 measured coefficients by 24 μV/K in the median, and nine in ten by under 100. Our checks add no k-points between the lines that a note describes, so a value can occasionally be off by several times what they show, above all where many bands cross near an edge, as in a supercell."}, "notes": ["The undoped values hang on the gap, and the coefficient above all on the assumption that electrons and holes have the same relaxation time. At 300 K they hold only for a perfect crystal, since a real one's defects can outnumber so few carriers.", "Each mass is that of one parabolic band with as many holes and the same conductivity or Seebeck coefficient. Those are of the holes alone, and count the undoped crystal's own among them.", "The values without an axis are for grains of all orientations side by side.", "While one sign of carrier conducts, the coefficient depends on how the relaxation time changes with energy, and not on its length. The second set of values has scattering in proportion to the density of states, which in doped crystals missed measurements by more, nearly always falling short, and sometimes had the wrong sign.", "Doping only moves the Fermi level in the static crystal's bands, which is crude at 10²¹ per cm³. Phonon drag and polarons are left out, and whether the crystal can be so doped or so heated isn't calculated."], "caution": "Some of these results are doubtful; see the notes after them.", "structure": {"cell": {"a": 3.719, "c": 29.768}, "sites": [["Hf", "6c", 0, 0, 0.1245], ["Zn", "6c", 0, 0, 0.3048], ["P", "6c", 0, 0, 0.3911], ["N", "6c", 0, 0, 0.1953]], "relaxed_in": "r²SCAN", "starting_structure": "a calculated one from the Alexandria database"}, "values": {"net_doping_per_cm3": [1e+18, 1e+19, 1e+20, 1e+21], "seebeck_coefficient_microvolt_per_K": {"300 K": [421, 239, 107, 18], "600 K": [160, 312, 174, 38], "900 K": [82, 153, 207, 59]}, "seebeck_coefficient_with_scattering_by_density_of_states_microvolt_per_K": {"300 K": [331, 153, 59, 12], "600 K": [287, 253, 115, 22], "900 K": [192, 209, 157, 32]}, "seebeck_coefficient_by_axis_microvolt_per_K": {"a": {"300 K": [422, 240, 108, 19], "600 K": [177, 317, 176, 38], "900 K": [95, 164, 210, 59]}, "c": {"300 K": [416, 233, 92, 15], "600 K": [39, 269, 145, 33], "900 K": [-22, 56, 168, 59]}}, "conductivity_over_relaxation_time_1e18_per_ohm_m_s": {"300 K": [0.069, 0.67, 6.4, 50], "600 K": [0.28, 0.7, 6.2, 49], "900 K": [1.5, 1.7, 6.1, 47]}, "conductivity_over_relaxation_time_by_axis_1e18_per_ohm_m_s": {"a": {"300 K": [0.091, 0.89, 8.6, 71], "600 K": [0.38, 0.94, 8.5, 70], "900 K": [2.0, 2.3, 8.4, 67]}, "c": {"300 K": [0.023, 0.22, 2.0, 7.5], "600 K": [0.1, 0.21, 1.7, 7.5], "900 K": [0.48, 0.5, 1.5, 7.6]}}, "undoped_seebeck_coefficient_microvolt_per_K": {"300 K": 147, "600 K": 94, "900 K": 73}, "undoped_seebeck_coefficient_with_scattering_by_density_of_states_microvolt_per_K": {"300 K": 547, "600 K": 275, "900 K": 189}, "undoped_seebeck_coefficient_by_axis_microvolt_per_K": {"a": {"300 K": 187, "600 K": 112, "900 K": 86}, "c": {"300 K": -89, "600 K": -33, "900 K": -32}}, "undoped_conductivity_over_relaxation_time_1e18_per_ohm_m_s": {"300 K": 0.003, "600 K": 0.27, "900 K": 1.5}, "undoped_conductivity_over_relaxation_time_by_axis_1e18_per_ohm_m_s": {"a": {"300 K": 0.0039, "600 K": 0.35, "900 K": 2.0}, "c": {"300 K": 0.0013, "600 K": 0.099, "900 K": 0.48}}, "undoped_carriers_of_each_sign_per_cm3": {"300 K": 2.8e+16, "600 K": 2.7e+18, "900 K": 1.6e+19}, "fermi_level_below_the_valence_band_top_eV": {"300 K": [-0.05, 0.01, 0.12, 0.44], "600 K": [-0.12, -0.05, 0.1, 0.44], "900 K": [-0.11, -0.09, 0.06, 0.43]}, "conductivity_mass_in_electron_masses": {"300 K": [0.41, 0.42, 0.44, 0.56], "600 K": [0.44, 0.44, 0.45, 0.58], "900 K": [0.47, 0.47, 0.48, 0.59]}, "seebeck_mass_in_electron_masses": {"300 K": [0.57, 0.62, 0.84, 0.61], "600 K": [0.76, 0.76, 0.82, 0.63], "900 K": [0.79, 0.79, 0.8, 0.67]}, "highest_power_factor_over_relaxation_time_1e10_W_per_m_K2_s": {"300 K": 7.3, "600 K": 20, "900 K": 31}, "doping_at_that_power_factor_per_cm3": {"300 K": 1e+20, "600 K": 2e+20, "900 K": 2e+20}, "seebeck_coefficient_at_that_power_factor_microvolt_per_K": {"300 K": 97, "600 K": 137, "900 K": 148}, "with_a_coefficient_of_at_least_100_microvolt_per_K": {"highest_power_factor_over_relaxation_time_1e10_W_per_m_K2_s": {"300 K": 7.3}, "doping_at_that_power_factor_per_cm3": {"300 K": 1e+20}, "seebeck_coefficient_at_that_power_factor_microvolt_per_K": {"300 K": 101}}, "gap_of_these_bands_eV": 0.35}, "ground_state": {"method": "r²SCAN", "program": "dft", "energy_above_hull_meV_per_atom": 40, "magnetic_order": "none"}, "notes_on_the_results": {"notes": ["The undoped crystal's own electrons and holes change the coefficient by 10 μV/K or more up to 10¹⁹ per cm³ at 600 K and up to 10²⁰ at 900 K, and the second set's often at heavier doping and lower temperature too. Those values hang on the gap, and on giving electrons and holes the same relaxation time. r²SCAN usually makes a gap too narrow. HSE06 gives these bands a gap of 0.78 eV.", "The bands have a gap of 0.35 eV, against a gap of 0.40 eV without spin–orbit coupling.", "Within 0.3 eV of their top, the valence bands have maxima at the zone-boundary point k = (0, 0, 1.5) (one valley) and at the zone-boundary point k = (0, 0, 1.5) (one valley, 0.08 eV lower). Here k is in the reciprocal axes of the conventional cell. Valleys with a barrier of under 15 meV between them count as one. Where two bands cross, the interpolation can make the crossing look like a valley.", "The sums count the calculated bands' states within 1.2 eV of the band edges, with BoltzTraP2's limit on the Fermi function's argument (fd._FD_XMAX) set to 60. For the second set, our script finds the mean squared velocity at each energy in bins of 0.005 meV, on up to eight randomly shifted k-meshes.", "BoltzTraP2 interpolated the bands from 532 k-points that symmetry leaves distinct, and misses further points near the edges by about 1 meV. The crystal's lattice planes lie up to 9.9 Å apart, so each k-point near a band edge was put on a line of 12 across the zone, at right angles to those planes. As a check, the sums were repeated with lines of half as many, and with a Fourier series that is smoother from one line to the next, each time with other random shifts. That changes the given tables of Seebeck coefficients and conductivities by 1% or less, with a coefficient's size taken as at least 86 μV/K and at most 500.", "The highest power factor is sought among the dopings of 10¹⁷ to 10²¹ per cm³ that give the coefficient the carriers' own sign, and leave the Fermi level within 0.5 eV of the gap. At 300 K its coefficient is under 100 μV/K in size, so the carriers' own conduction of heat would leave a poor thermoelectric.", "The remaining notes are on the crystal's structure and ground state.", "In r²SCAN, a gap as narrow as this crystal's is often half the real one, or less."]}, "run_times": {"this_property": ["r²SCAN+SOC single point with band energies, 3 runs (8 atoms, 169 k-points): from 9 s (bands at 49 k-points) to 37 s (bands at 117 k-points) on 16 vCPUs (Intel Xeon), summing to 70 s.", "r²SCAN+SOC single point with band energies, 2 runs (8 atoms, 169 k-points, bands at 143 k-points): 51 to 80 s each on 4 vCPUs (Intel Xeon).", "BoltzTraP2, band interpolation and Boltzmann transport, 3 runs (8 atoms, 7 bands): from 8 s (418 irreducible k-points) to 10 s (532 irreducible k-points) on 4 vCPUs (AMD EPYC), summing to 28 s.", "BoltzTraP2, band interpolation and search for valleys (8 atoms, 7 bands, 252 irreducible k-points): 2 s on 4 vCPUs (AMD EPYC).", "Together these used 29 vCPU-minutes."]}}